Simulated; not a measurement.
{"formula": "V3Sb", "space_group": "Pm-3n", "property": "Mössbauer parameters", "of": {"nucleus": "121Sb"}, "method": {"name": "r²SCAN", "program": "dft", "known_error": "In our tests its isomer shifts missed 16 measured ones by 0.5 mm/s on average, and its quadrupole couplings missed 83 measured ones of various elements, three of them Sb's, by 10% in the median."}, "notes": ["The parameters are for atoms at rest.", "The isomer shift is against InSb, from the density at the nucleus by a straight line that is fitted to measured shifts. In our tests that line put InSb itself at +0.47 mm/s, and not at zero. How well it ranks similar crystals hasn't been tested.", "The values leave out spin–orbit coupling."], "values": {"sites": {"Sb": {"isomer_shift_mm_per_s": 3.58, "quadrupole_coupling_mm_per_s": 0}}}, "structure": {"cell": {"a": 4.905}, "sites": [["V", "6c", 0.25, 0, 0.5], ["Sb", "2a", 0, 0, 0]], "relaxed_in": "r²SCAN", "starting_structure": "a measured one from the Crystallography Open Database"}, "ground_state": {"method": "r²SCAN", "program": "dft", "energy_above_hull_meV_per_atom": 0, "magnetic_order": "none"}, "notes_on_the_results": {"notes": ["By Löwdin's projections, Sb's valence shell holds 1.44 s and 3.80 p electrons. These counts move charge from anions to cations, so they compare only between sites with like neighbours, and to about 0.03 electron. In a few test crystals an s electron was worth about −19 mm/s of shift, and a p electron +1."]}, "run_times": {"this_property": ["r²SCAN single point with electric field gradients, 2 runs (8 atoms): 6 s (1,458 k-points) and 8 s (3,456 k-points) on 4 vCPUs (AMD EPYC).", "r²SCAN single point (8 atoms, 686 k-points): 5 s on 4 vCPUs (AMD EPYC).", "Together these used 76 vCPU-seconds."]}}